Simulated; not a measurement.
{"formula": "Ba6UO8", "space_group": "Fm-3m", "property": "magnetic ordering temperature, exchange couplings and magnons", "method": {"name": "r²SCAN linear response, with a classical Monte Carlo", "program": "The DFT code and UppASD 6.0.2", "known_error": "Our tests had too few crystals with such spins to give its error, but a weak ferromagnet's temperature can be over ten times too high."}, "notes": ["These values belong to the calculated collinear order, which may well not be the real one, and another order would have others.", "The spins are turned slightly, with all the electrons free to relax, and the energy is mapped on E = −Σ J e·e over pairs of unit vectors, so a positive J favours parallel spins.", "The response is on a k-mesh of 343 points, with 162 empty bands and a smearing of 0.1 eV.", "The response leaves out the U with which the crystal was relaxed.", "The Curie–Weiss temperature is much rougher than an ordering temperature, and can have the wrong sign where couplings compete.", "The remaining notes are on the crystal's structure and ground state.", "The ground state's moments on uranium are the spins alone, without the orbital moments that spin–orbit coupling brings. The real moments on uranium, and their order, may be quite different, or they may vanish.", "r²SCAN+U can choose the wrong magnetic order, or give one to a crystal that really has none."], "caution": "Some of these results are doubtful; see the notes after them.", "values": {"curie_temperature_K": null}, "structure": {"cell": {"a": 10.952}, "sites": [["Ba", "24d", 0, 0.25, 0.25], ["U", "4a", 0, 0, 0], ["O", "8c", 0.25, 0.25, 0.25], ["O", "24e", 0.1986, 0, 0]], "relaxed_in": "r²SCAN+U (U = 1 eV on uranium)", "starting_structure": "a guess, made by putting other elements into another crystal's structure, and relaxing or resizing it with learned potentials"}, "ground_state": {"method": "r²SCAN+U", "program": "dft", "energy_above_hull_meV_per_atom": 17, "magnetic_order": "ferromagnetic"}, "notes_on_the_results": {"notes": ["Because of the f moments of U, none of the figures below is given as a value.", "An oxide or a halide without a gap is often a false metal, whose couplings can be far from the real crystal's.", "In this calculation it is a metal. Its spins are U 1.93 μB, with what they induce around them. Spin–orbit coupling is left out, and the functional describes the f moments of U badly, so what follows may be far from the truth.", "The chief couplings in meV, each with the first atom's number of such neighbours: U–U +2.24 (12 at 7.74 Å), +4.57 (6 at 10.95 Å), −1.48 (24 at 13.41 Å).", "All of one atom's couplings add up to: U +36.5 meV. The model fades them out between 7 and 14 Å, and each sum is of the faded ones, though the chief couplings are given whole.", "In the model this order is stable against every small turn, so no spiral, canting or other order lies lower.", "In a classical Monte Carlo (UppASD) it orders at 119 K, against 141 K in mean field. The order's stiffness depends on distant couplings, which fade out of the model between 7 and 14 Å, so the Monte Carlo's figure is rough. The Curie–Weiss temperature is +141 K.", "Magnons, by UppASD's linear spin-wave theory without anisotropy: their band is 49 meV wide, and the stiffness D of ħω = Dq² is 479 meV Å². That is an exchange stiffness A of 1.1 pJ/m. But the long waves depend too much on distant couplings for that to be given as a value. The higher magnons would be broadened by the electrons' spin flips.", "The remaining notes are on the crystal's structure and ground state.", "The crystal comes out as a metal with its U, which suits insulators: a U favours moments, and an order of charges or orbitals that would open a gap can be missed."]}, "run_times": {"this_property": ["r²SCAN single point (15 atoms, 4×4×4 k-mesh, spin-polarised, light settings): 17 s on 4 vCPUs (Intel Xeon).", "r²SCAN single point with exchange couplings (15 atoms, 7×7×7 k-mesh, spin-polarised): 5.0 min on 16 vCPUs (Intel Xeon).", "UppASD, classical Heisenberg Monte Carlo temperature scan with the model's ground state and spin waves (1 spin and 21 couplings per cell, supercells of some thousands of spins): 15 s on 16 vCPUs (Intel Xeon).", "Together these used 85 vCPU-minutes."]}}